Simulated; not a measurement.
{"formula": "LiSr3RuO6", "space_group": "R-3c", "property": "surface energy and band edges", "of": {"face": "(1 1 -2 0)", "termination": "2 Sr, with 2 O at 0.16 Å beneath it as cut"}, "method": {"name": "r²SCAN on a slab, with HSE06 for the band edges that are marked so", "program": "dft", "known_error": "Magnets with a gap are untested, and on ten faces of other crystals ionisation energies were on average 0.8 eV too low in r²SCAN and 0.4 eV off in HSE06, and up to 1.7 and 1.1 too low."}, "notes": ["The slab was started in the crystal's magnetic order, and no other was tried at the face.", "The moments are sizes, for each element's outermost atoms, however deep those lie. Each is within a sphere whose radius is about 0.4 of its atom's shortest bond, so a change in that bond at the face changes the value by that alone.", "The cut breaks 25.9 Sr–O (2.49 to 2.77 Å) bonds per nm², for the two new faces together.", "The slab's atoms weren't shaken in DFT, so any distortion that orders the orbitals at the face may have been missed. In our tests with a U on six faces whose ions have a choice of orbitals, shaking lowered two surface energies, by 12 and 23%.", "The slab is bare and stoichiometric. A learned potential (PET-OMat) chose its cut and starting positions, from which r²SCAN relaxed it, with its middle held. A reconstruction may have been missed.", "The remaining notes are on the crystal's structure and ground state.", "r²SCAN can choose the wrong magnetic order, or give one to a crystal that really has none."], "caution": "The crystal's structure or ground state is in some doubt; see the notes after the results.", "values": {"surface_energy_J_per_m2": 1.09, "ionisation_energy_eV": 3.22, "electron_affinity_eV": 1.6, "ionisation_energy_hse06_eV": 4.14, "electron_affinity_hse06_eV": 1.21, "gap_at_face_eV": 1.62, "tensile_surface_stress_averaged_over_directions_N_per_m": 1.0, "outer_atoms_move_out_from_slab_middle_A": {"Sr": -0.2}, "moment_within_spheres_of_topmost_atoms_μB": {"Ru": 1.5}, "their_moment_within_spheres_in_the_crystal_μB": {"Ru": 1.57}}, "structure": {"cell": {"a": 9.643, "c": 11.088}, "sites": [["Li", "6a", 0, 0, 0.25], ["Sr", "18e", 0.3587, 0, 0.25], ["Ru", "6b", 0, 0, 0], ["O", "36f", 0.0216, 0.1739, 0.395]], "relaxed_in": "r²SCAN", "starting_structure": "a calculated one from the Materials Project", "slab": {"atoms": 110, "thickness_A": 24.1, "surface_cell": {"a": 6.68, "b": 9.25, "gamma": 93.4}}}, "ground_state": {"method": "r²SCAN", "program": "dft", "energy_above_hull_meV_per_atom": 0, "magnetic_order": "antiferromagnetic"}, "notes_on_the_results": {"notes": ["The remaining notes are on the crystal's structure and ground state.", "Without a U, the gap in r²SCAN of a compound with moments on an open d shell can be several times too narrow.", "The ground state leaves out spin–orbit coupling, which is strong on Ru, and can change or remove the moments, and with them the order and any gap."]}, "run_times": {"this_property": ["The learned potential PET-OMat, first guess at the structure, which DFT may not use (22 atoms): 14 s on 4 vCPUs (AMD EPYC).", "The learned potential PET-OMat, screening and relaxations of candidate slabs, 4 runs: from 1.8 min (at most 200 atoms, 2 faces) to 6.1 min (at most 96 atoms, 10 faces) on 16 vCPUs, summing to 12 min.", "r²SCAN relaxation in a fixed cell (66 atoms, 6 k-points, spin-polarised, cell with vacuum, 6 steps): 6 s on one H100 GPU.", "r²SCAN relaxation in a fixed cell, 5 runs (spin-polarised, cell with vacuum): from 45 s (66 atoms, 6 k-points, 6 steps) to 3.3 min (132 atoms, 4 k-points, 8 steps) on 16 vCPUs, summing to 12 min.", "r²SCAN single point, 4 runs (spin-polarised): from 29 s (22 atoms, 54 k-points) to 3.1 min (66 atoms, 9 k-points, cell with vacuum) on 4 vCPUs, summing to 5.0 min.", "r²SCAN single point, 12 runs (spin-polarised): from 21 s (44 atoms, 36 k-points) to 9.7 min (66 atoms, 81 k-points, cell with vacuum) on 16 vCPUs, summing to 27 min.", "r²SCAN single point with band energies, 3 runs (9 k-points, spin-polarised, cell with vacuum): from 2.3 min (110 atoms, bands at 17 k-points) to 12 min (132 atoms, bands at 14 k-points) on 16 vCPUs, summing to 17 min.", "r²SCAN single point with band energies (22 atoms, 3×3×3 k-mesh, bands at 1 k-point, spin-polarised): 24 s on 4 vCPUs (Intel Xeon).", "HSE06 single point with band energies (22 atoms, 3×3×3 k-mesh, bands at 2 k-points, spin-polarised): 44 s on 16 vCPUs (AMD EPYC).", "HSE06 single point, 3 runs (4 k-points, spin-polarised, cell with vacuum): from 2.2 min (66 atoms) to 4.1 min (88 atoms) on 16 vCPUs, summing to 9.1 min.", "Together these used 21 vCPU-hours and 6 s of an H100.", "These runs were for 4 cuts of its faces together."]}}